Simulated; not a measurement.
{"series": "Films of TiN(001) between two crystals of Ru(0001)", "what_changes": "the film's thickness", "about": "These values are gathered from the members' own records, and the series may have further members that aren't given here. A pair of members is compared in the methods that have both. The methods disagree on it if two put it in opposite orders, each by more than any stated margin, and it's otherwise too close to tell if one is within that margin. Signs are counted likewise. A percentage is null where the mean size is within the margin. Agreement between methods doesn't show that they're right.", "quantities": [{"quantity": "the specific resistance at 300 K, in fΩ m²", "methods_and_checks": ["Landauer transmission at zero bias between perfect leads, by plane-wave DFT, with every method on one structure. The value is 1/G − (1/G₁ + 1/G₂)/2, where G₁ and G₂ are the ballistic conductances of the two leads alone. This method missed its lab check. On sharp joins of 27 pairs of elemental metals, the main method differed from the resistances measured in cold, mostly sputtered multilayers by a factor of 1.8 on average, with 16 too high, and several off by over threefold. A magnet counted by a quarter of the sum of its two spins' resistances. Without the 4 pairs that mix most in those samples the mean factor was 1.6. Where two pairs' measurements differ by over 75%, it ordered them rightly 83% of the time. Through a layer of h-BN it was many orders of magnitude under the one measurement, whose transferred sheet may not have been in clean contact. We found no usable measurement for a conducting liner, a residue or a compound's join."], "members": [{"member": "1 atomic plane of TiN(001)", "note": "16:11:16 cells of Ru:TiN:Ru, with their closest rows of metal atoms 4° apart and strains of up to 2.1%. The TiN is partly rebuilt, with its atoms 0.4 Å from its crystal's sites on average, and up to 1.5 Å.", "r²SCAN": 1.41, "PBEsol": 1.34, "LAK": 1.49}, {"member": "2 atomic planes of TiN(001)", "note": "16:11:16 cells of Ru:TiN:Ru, with their closest rows of metal atoms 4° apart and strains of up to 2.1%.", "r²SCAN": 1.7, "PBEsol": 1.57, "LAK": 1.84}, {"member": "4 atomic planes of TiN(001)", "note": "16:11:16 cells of Ru:TiN:Ru, with their closest rows of metal atoms 4° apart and strains of up to 2.1%.", "r²SCAN": 1.75, "PBEsol": 1.67, "LAK": 1.83}, {"member": "6 atomic planes of TiN(001)", "note": "16:11:16 cells of Ru:TiN:Ru, with their closest rows of metal atoms 4° apart and strains of up to 2.1%.", "r²SCAN": 2.03, "PBEsol": 1.91, "LAK": 2.09}], "agreement": {"margin": 0.02, "all methods": {"on_each_member's_sign": {"agree": 4, "disagree": 0}, "on_each_pair's_order": {"agree": 5, "disagree": 0, "too_close_to_tell": 1}}, "PBEsol against r²SCAN": {"on_each_member's_sign": {"agree": 4, "disagree": 0}, "on_each_pair's_order": {"agree": 6, "disagree": 0}, "mean_difference": -0.1, "mean_absolute_difference_as_percent_of_the_mean_size": 5.8, "mean_absolute_difference_in_changes_between_members_as_percent_of_their_mean_size": 11.5}, "LAK against r²SCAN": {"on_each_member's_sign": {"agree": 4, "disagree": 0}, "on_each_pair's_order": {"agree": 5, "disagree": 0, "too_close_to_tell": 1}, "mean_difference": 0.09, "mean_absolute_difference_as_percent_of_the_mean_size": 5.2, "mean_absolute_difference_in_changes_between_members_as_percent_of_their_mean_size": 12.6}}}, {"quantity": "the work of adhesion (the least, where several interfaces were parted), in J/m²", "methods_and_checks": ["Plane-wave DFT, at 0 K, with the other methods as single points. Works of adhesion missed our lab check, on 12 similar pairs, nearly all with Cu. Clean cells at 0 K differed from the measurements, most of which were made hot, by 99% of their size on average (10 too high)."], "members": [{"member": "1 atomic plane of TiN(001)", "note": "16:11:16 cells of Ru:TiN:Ru, with their closest rows of metal atoms 4° apart and strains of up to 2.1%. The TiN is partly rebuilt, with its atoms 0.4 Å from its crystal's sites on average, and up to 1.5 Å.", "r²SCAN": 2.41, "PBEsol": 2.75, "RPBE": 1.83}, {"member": "2 atomic planes of TiN(001)", "note": "16:11:16 cells of Ru:TiN:Ru, with their closest rows of metal atoms 4° apart and strains of up to 2.1%.", "r²SCAN": 2.02, "PBEsol": 2.34, "RPBE": 1.37}, {"member": "4 atomic planes of TiN(001)", "note": "16:11:16 cells of Ru:TiN:Ru, with their closest rows of metal atoms 4° apart and strains of up to 2.1%.", "r²SCAN": 2.06, "PBEsol": 2.27, "RPBE": 1.39}, {"member": "6 atomic planes of TiN(001)", "note": "16:11:16 cells of Ru:TiN:Ru, with their closest rows of metal atoms 4° apart and strains of up to 2.1%.", "r²SCAN": 2.15, "PBEsol": 2.31, "RPBE": 1.45}], "agreement": {"margin": 0.05, "all methods": {"on_each_member's_sign": {"agree": 4, "disagree": 0}, "on_each_pair's_order": {"agree": 3, "disagree": 0, "too_close_to_tell": 3}}, "PBEsol against r²SCAN": {"on_each_member's_sign": {"agree": 4, "disagree": 0}, "on_each_pair's_order": {"agree": 3, "disagree": 0, "too_close_to_tell": 3}, "mean_difference": 0.257, "mean_absolute_difference_as_percent_of_the_mean_size": 11.9, "mean_absolute_difference_in_changes_between_members_as_percent_of_their_mean_size": 51.6}, "RPBE against r²SCAN": {"on_each_member's_sign": {"agree": 4, "disagree": 0}, "on_each_pair's_order": {"agree": 5, "disagree": 0, "too_close_to_tell": 1}, "mean_difference": -0.65, "mean_absolute_difference_as_percent_of_the_mean_size": 30.1, "mean_absolute_difference_in_changes_between_members_as_percent_of_their_mean_size": 30.2}}}]}